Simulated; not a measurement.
{"formula": "Ti4RhAg", "space_group": "P4/mmm", "property": "relaxed structure and formation energy", "method": {"name": "r²SCAN", "program": "dft", "known_error": "On alloys and other crystals with few anions or none in our tests, it missed measured formation enthalpies by 0.05 eV per atom and volumes by 1.5% on average. Its competing phases and elements may have used any of our builds. Put on one zero, their energies agreed within 0.13 meV per atom in nine of ten, but about one magnetic run in fifty ended in another state."}, "notes": ["A learned potential took the relaxation's first steps, and DFT finished it. No distortion of lower symmetry was looked for, except any that an order of spins or orbitals brings, so the crystal may be unstable against one.", "The hull is built from a list of measured and predicted phases of these elements, in the same method. Most of those were relaxed by a learned potential and then loosely by DFT, which in a few left the potential's cell as it was.", "In our tests the cohesive energies of 22 transition metals missed by 0.4 eV per atom on average, and a compound carries its elements' errors in proportion.", "The states at the Fermi level are averaged over about 0.1 eV.", "A label such as Ti1 counts that element's sites, in the structure's order.", "The formation energy is relative to ω-Ti (lower in r²SCAN than its usual form), fcc Rh and fcc Ag.", "Our list of phases has no other structure of this formula, so none was compared."], "values": {"formation_energy_eV_per_atom": -0.342, "energy_above_hull_meV_per_atom": 13, "cohesive_energy_eV_per_atom": 4.85, "band_gap_eV": 0.0, "states_at_fermi_level_per_eV_per_atom": 0.54, "unenhanced_sommerfeld_coefficient_mJ_per_K2_per_mol_of_atoms": 1.27, "density_g_per_cm3": 6.86, "volume_Å3_per_atom": 16.24, "magnetic_order": "none", "dimensions_of_bonding": 3, "is_polar": false, "nearest_neighbours_Å": {"Ti–Rh": 2.67, "Ti–Ti": 2.79, "Ti–Ag": 2.89}, "neighbours": {"Ti1": "8 Ti (4 at 2.79 and 4 at 3.02 Å) and 4 Ag at 2.89 Å", "Ti2": "4 Rh at 2.67 Å and 9 Ti (4 at 2.79, 4 at 3.02 and 1 at 3.22 Å)", "Rh": "8 Ti at 2.67 Å and 4 Rh at 3.02 Å", "Ag": "8 Ti at 2.89 Å and 4 Ag at 3.02 Å [cuboctahedron]"}, "lowest_mixture_of_other_formulas": [{"formula": "Ti2Ag", "space_group": "I4/mmm", "share_of_atoms": 0.5, "formation_energy_eV_per_atom": -0.043, "structure_is_from": "the Materials Project"}, {"formula": "Ti2Rh", "space_group": "I4/mmm", "share_of_atoms": 0.5, "formation_energy_eV_per_atom": -0.667, "structure_is_from": "the Materials Project"}], "energy_above_that_mixture_meV_per_atom": 13}, "structure": {"cell": {"a": 3.015, "c": 10.717}, "sites": [["Ti", "2g", 0, 0, 0.3177], ["Ti", "2h", 0.5, 0.5, 0.1501], ["Rh", "1a", 0, 0, 0], ["Ag", "1d", 0.5, 0.5, 0.5]], "relaxed_in": "r²SCAN", "before_relaxation": {"source": "a calculated one, made by putting other elements into a structure from the Materials Project or the Crystallography Open Database and relaxing it with the learned potential PET-OMat", "space_group": "P4/mmm", "cell": {"a": 3.018, "c": 10.875}, "sites": [["Ti", "2g", 0, 0, 0.3168], ["Ti", "2h", 0.5, 0.5, 0.1504], ["Rh", "1a", 0, 0, 0], ["Ag", "1d", 0.5, 0.5, 0.5]]}}, "notes_on_the_results": {"notes": ["No lower state came from starting with parallel or opposed spins."]}, "run_times": {"relaxation_and_ground_state": ["r²SCAN single point, 12 runs: from 7 s (6 atoms, 400 k-points, light settings) to 31 s (12 atoms, 200 k-points, spin-polarised, light settings) on 4 vCPUs (AMD EPYC), summing to 3.0 min.", "r²SCAN relaxation (6 atoms, 392 k-points, 6 steps): 16 s on 4 vCPUs (AMD EPYC).", "r²SCAN relaxation (6 atoms, 864 k-points, 4 steps): 10 s on 16 vCPUs (AMD EPYC).", "r²SCAN single point with band energies (6 atoms, 486 k-points, bands at 207 k-points): 13 s on 4 vCPUs (AMD EPYC).", "Together these used 17 vCPU-minutes."]}}